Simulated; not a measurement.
{"formula": "Cu2Al2Se3S", "space_group": "C2", "property": "point defect", "of": {"defect": "Se vacancy", "site": ["Se", "2a", 0, 0.7332, 0]}, "method": {"name": "HSE06 supercell at one k-point, with the atoms held where r²SCAN left them after a search in PBEsol, and corrected for its size", "program": "VASP 6.6.1, with our DFT code for the band gap and the permittivities, and pydefect 0.10.1 for the correction", "known_error": "Seven anion vacancies' levels were 0.5 eV from measured ones on average."}, "notes": ["The remaining notes are on the crystal's structure and ground state.", "r²SCAN puts Cu's and Ag's filled d levels too high, so such a compound's gap is typically 0.6 to 1.1 eV too narrow, and can close."], "caution": "Some of these results are doubtful; see the notes after them.", "values": {"host_band_gap_eV": 2.46, "stable_charges": [2, 0, -1, -2], "transition_levels": [{"charges": "+2/0", "above_valence_band_eV": 0.61, "below_conduction_band_eV": 1.85}, {"charges": "0/-1", "above_valence_band_eV": 1.61, "below_conduction_band_eV": 0.85}, {"charges": "-1/-2", "above_valence_band_eV": 2.1, "below_conduction_band_eV": 0.36}]}, "structure": {"cell": {"a": 12.183, "b": 5.52, "c": 5.516, "beta": 116.53}, "sites": [["Cu", "4c", 0.1179, 0, 0.8519], ["Al", "4c", 0.1227, 0.4793, 0.3787], ["Se", "2a", 0, 0.7332, 0], ["Se", "4c", 0.2502, 0.7341, 0.7502], ["S", "2b", 0, 0.2471, 0.5]], "relaxed_in": "r²SCAN", "starting_structure": "a calculated one from the Open Quantum Materials Database"}, "ground_state": {"method": "r²SCAN", "program": "our DFT code", "energy_above_hull_meV_per_atom": 4, "magnetic_order": "none"}, "notes_on_the_results": {"notes": ["Charges from +2 to −4 were calculated, in a supercell of 48 atoms whose images lie 10.3 Å apart. There, at one mean-value k-point, away from Γ, VASP relaxed 22 defect structures with PBEsol, and then, with r²SCAN, the best at each charge that the defect held. A relaxation stops, often at its first step in the second functional, once it is predicted to gain under 4 meV more in the first or 8 meV in the second, and that gain is counted. One that runs out of steps may have up to 50 meV left. The size correction (after Kumagai and Oba) uses a static permittivity of 8.5 to 8.9 by axis. Of two sites it is on the one that is lowest at a charge of +2, by 0.15 eV in PBEsol. Its other charges were started only there, and on another site its levels may differ.", "VASP then ran HSE06 on five of the defect's structures and on the perfect cell, with the atoms held. Those are the states that were stable in r²SCAN or might become so, and the hybrid hasn't tested any other charge. The valence-band top is the perfect cell's highest level, moved by r²SCAN's step from its k-point to the true top, and the gap of 2.5 eV is HSE06's by our DFT code.", "As the Fermi level rises through the gap, the defect's charge goes from +2 to 0, then −1, then −2. (+2/0) lies 0.61 eV above the valence-band top and 1.85 eV below the conduction-band bottom. It takes more than one electron at once (negative U), and there the charge +1 lies 0.83 eV higher. (0/−1) lies 1.61 eV above the valence-band top and 0.85 eV below the conduction-band bottom. (−1/−2) lies 2.10 eV above the valence-band top and 0.36 eV below the conduction-band bottom.", "Counting from the valence-band top, the study from r²SCAN's energies, in the same gap, has (+2/0) at 0.58 eV; (0/−1) at 1.71 eV; (−1/−2) at 2.06 eV.", "At a charge of +2, one Al atom nearby moves 1.1 Å away from the site, and then has 1 S at 2.23 Å and 2 Se at 2.33 to 2.37 Å, while one other Al atom moves 1.1 Å away from the site. At a charge of 0, one Cu atom nearby moves 1.2 Å towards the site, and then has 1 Cu at 2.41 Å, 2 Se at 2.54 to 2.72 Å and 2 Al at 2.71 to 2.76 Å, while one other Cu atom moves 1.2 Å towards the site. At a charge of −1, with one unpaired electron and 72% of the atoms' spin on two Al, two Cu and two Se, one Cu atom nearby moves 1.3 Å towards the site, and then has 1 Cu at 2.36 Å, 2 Se at 2.55 to 2.82 Å and 2 Al at 2.63 Å, while one other Cu atom moves 1.3 Å towards the site. At a charge of −2, one Cu atom nearby moves 2.1 Å, into the empty site, and then has 2 Al at 2.31 to 2.38 Å and 1 Cu at 2.38 Å, while one other Cu atom moves 1.2 Å.", "At a charge of −2 it has in effect become Cu on Se's site beside a vacancy of Cu. No barrier to that change was calculated, so a plain vacancy may persist, with other levels. Only the nearest neighbours are listed, so longer bonds may be left out.", "HSE06 often makes so wide a gap too narrow, by a few tenths of an eV or, in the widest, by over 2 eV, so levels may lie further from one edge or both than is given, and one just inside the true gap may be missed."]}, "run_times": {"this_property": ["Our DFT code, r²SCAN single point (8 atoms, 60 k-points): 9 s on 4 vCPUs (Intel Xeon).", "Our DFT code, HSE06 single point with band energies (8 atoms, 60 k-points, bands at 2 k-points): 64 s on 16 vCPUs (AMD EPYC).", "Our DFT code, r²SCAN single point with band energies (8 atoms, 135 k-points, bands at 4 k-points): 18 s on 4 vCPUs (Intel Xeon 6975P-C).", "Our DFT code, r²SCAN DFPT Γ-point phonons, permittivity and Born charges with their ground state (8 atoms, 96 k-points, further k-points of its own for the field's response): 1.9 min on 4 vCPUs (AMD EPYC 9R45).", "pydefect, finite-size charge corrections, 28 runs: 2 to 3 s each on 4 vCPUs, summing to 64 s.", "Its runs, timed or not, include those on the perfect crystal, and the semilocal search for the defect's structures."]}}